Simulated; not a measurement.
{"formula": "YHfCoAs2", "space_group": "P6_3mc", "property": "electric field gradients and quadrupole couplings", "method": {"name": "r²SCAN", "program": "dft", "known_error": "In our tests on 74 crystals, 83 quadrupole couplings of various elements lay typically 10% from the measured ones, and within 25% four times in five, though small ones can be far off."}, "notes": ["The gradients are for atoms at rest. Vzz is the tensor's principal value of largest size. A coupling is the size of eQVzz/h, for the isotope's tabulated quadrupole moment Q (Stone, IAEA, INDC(NDS)-0833, 2021). A site's number counts its element's sites in the structure's order.", "Spin–orbit coupling is left out, which can move the gradients at and beside Hf. In our tests it moved some heavy elements' by next to nothing, and Bi's in Bi₂Se₃ by over half.", "The remaining notes are on the crystal's structure and ground state.", "r²SCAN puts the magnetic metals Cr, Fe and Co too low in energy beside many of their compounds, so one that has been made can seem unstable, most of all where that element is among its competing phases."], "caution": "The crystal's structure or ground state is in some doubt; see the notes after the results.", "values": {"sites": {"Y": {"Vzz_1e21_V_per_m2": -0.89, "asymmetry": 0.0}, "Hf": {"Vzz_1e21_V_per_m2": 6.79, "asymmetry": 0.0, "isotope": "177Hf", "quadrupole_coupling_size_MHz": 553, "highest_NQR_line_MHz": 119}, "Co": {"Vzz_1e21_V_per_m2": 0.81, "asymmetry": 0.0, "isotope": "59Co", "quadrupole_coupling_size_MHz": 8.18, "highest_NQR_line_MHz": 1.75}, "As1": {"Vzz_1e21_V_per_m2": 8.59, "asymmetry": 0.0, "Vzz_axis": "along c (towards a neighbouring Co)", "isotope": "75As", "quadrupole_coupling_size_MHz": 64.6, "highest_NQR_line_MHz": 32.3}, "As2": {"Vzz_1e21_V_per_m2": -2.76, "asymmetry": 0.0, "Vzz_axis": "along c", "isotope": "75As", "quadrupole_coupling_size_MHz": 20.8, "highest_NQR_line_MHz": 10.4}}}, "structure": {"cell": {"a": 4.037, "c": 13.252}, "sites": [["Y", "2b", "1/3", "2/3", 0], ["Hf", "2b", "1/3", "2/3", 0.2605], ["Co", "2a", 0, 0, 0.1797], ["As", "2a", 0, 0, 0.366], ["As", "2b", "1/3", "2/3", 0.6299]], "relaxed_in": "r²SCAN", "starting_structure": "a calculated one, made by putting other elements into a structure from the Materials Project or the Crystallography Open Database and relaxing it with the learned potential PET-OMat"}, "ground_state": {"method": "r²SCAN", "program": "dft", "energy_above_hull_meV_per_atom": 41, "magnetic_order": "none"}, "notes_on_the_results": {"notes": ["By Löwdin's projections, As1's p orbital along the axis of Vzz holds 1.26 electrons, and the two across it 1.37 each on average; As2's p orbital along the axis of Vzz holds 1.33 electrons, and the two across it 1.29 each on average. These counts move charge from anions to cations, so they compare only between sites with like neighbours, and to about 0.03 electron. In our tests an imbalance of under 0.2 electron followed the gradient poorly.", "The remaining notes are on the crystal's structure and ground state.", "In r²SCAN, a gap as narrow as this crystal's is often half the real one, or less."]}, "run_times": {"this_property": ["r²SCAN single point with electric field gradients (10 atoms, 243 k-points): 19 s on 4 vCPUs (AMD EPYC).", "r²SCAN single point (10 atoms, 243 k-points): 24 s on 4 vCPUs (AMD EPYC).", "Together these used 2.9 vCPU-minutes."]}}